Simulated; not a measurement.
{"formula": "Ba5In5O12", "space_group": "P-1", "property": "surface energy and work function", "of": {"face": "(0 0 1)", "termination": "half a plane of O, with BaInO at 0.92 Å beneath it as cut"}, "method": {"name": "r²SCAN on a slab", "program": "dft", "known_error": "In our r²SCAN tests, work functions were 0.2 eV too low on average and up to 0.7 (37 faces of 16 crystals), and five elements' mean surface energies within 21% of measurement; compounds' are untested."}, "notes": ["The surface stress is rough: in our test on one face of a metal, it went from 0.8 to 1.9 N/m with the mesh and the thickness.", "The cut leaves half of one plane on each side, and a face that ends in a whole plane can have very different values.", "The slab is bare and stoichiometric. A learned potential (PET-OMat) chose its cut and starting positions, from which r²SCAN relaxed it, with its middle held. A reconstruction may have been missed, and no other thickness was tried."], "caution": "Some of these results are doubtful; see the notes after them.", "values": {"surface_energy_J_per_m2": 0.38, "work_function_eV": null, "tensile_surface_stress_averaged_over_directions_N_per_m": -0.6, "outer_atoms_move_out_from_slab_middle_A": {"O": -0.35}}, "structure": {"cell": {"a": 5.935, "b": 7.238, "c": 9.609, "alpha": 72, "beta": 72.67, "gamma": 88.44}, "sites": [["Ba", "1a", 0, 0, 0], ["Ba", "2i", 0.2008, 0.7876, 0.5995], ["Ba", "2i", 0.3901, 0.5988, 0.2009], ["In", "1c", 0, 0.5, 0], ["In", "2i", 0.1795, 0.2756, 0.6078], ["In", "2i", 0.4093, 0.0863, 0.2073], ["O", "1d", 0.5, 0, 0], ["O", "1g", 0, 0.5, 0.5], ["O", "2i", 0.0552, 0.9718, 0.2713], ["O", "2i", 0.1052, 0.4041, 0.7994], ["O", "2i", 0.3131, 0.2171, 0.3907], ["O", "2i", 0.3155, 0.6845, 0.9122], ["O", "2i", 0.4797, 0.1723, 0.6663]], "relaxed_in": "r²SCAN", "starting_structure": "a calculated one from the Materials Project", "slab": {"atoms": 88, "thickness_A": 17.4, "surface_cell": {"a": 7.24, "b": 11.87, "gamma": 91.6}}}, "ground_state": {"method": "r²SCAN", "program": "dft", "energy_above_hull_meV_per_atom": 76, "magnetic_order": "none"}, "notes_on_the_results": {"notes": ["The crystal has next to no gap, but the slab has one of 0.69 eV, and its Fermi level is taken at the middle of that. So its levels are unreliable, and aren't given as values.", "By its gap, even the slab's middle seems to have lost the crystal's carriers. So the surface energy and stress may depend on the slab's thickness, and needn't be a thick crystal's.", "Relaxing forms new In–O bonds of 2.15 Å in place of severed ones.", "It moves O atoms by up to 2.7 Å, so the values are of a face that has rearranged, and may no longer end as it was cut.", "The atoms of so soft a crystal can stay where the learned potential left them, with forces under the limit, so the outer atoms' moves are unsure.", "The cut breaks 14.0 Ba–O (2.63 to 3.10 Å) and 7.0 In–O (2.09 to 2.17 Å) bonds per nm², besides 4.7 Ba–O (3.38 Å) contacts, for the two new faces together.", "The remaining notes are on the crystal's structure and ground state.", "The ground state's Fermi level lies about 1.4 eV above a gap of about 0.8 eV, with 1 electron between them for every 22 atoms."]}, "run_times": {"this_property": ["The learned potential PET-OMat, first guess at the structure, which DFT may not use (22 atoms): 9 s on 4 vCPUs (AMD EPYC).", "The learned potential PET-OMat, screening and relaxations of candidate slabs, 3 runs (at most 112 atoms): from 4.5 min (1 face) to 13 min (17 faces) on 16 vCPUs (AMD EPYC), summing to 22 min.", "r²SCAN relaxation in a fixed cell (88 atoms, 20 k-points, cell with vacuum, 10 steps): 12 s on one H100 GPU.", "r²SCAN relaxation in a fixed cell, 4 runs (cell with vacuum): from 2.0 min (44 atoms, 28 k-points, 9 steps) to 3.3 min (88 atoms, 16 k-points, 8 steps) on 16 vCPUs, summing to 11 min.", "r²SCAN single point, 9 runs: from 74 s (44 atoms, 320 k-points) to 5.3 min (44 atoms, 330 k-points) on 16 vCPUs, summing to 20 min.", "r²SCAN single point (22 atoms, 600 k-points): 4 s on one H100 GPU.", "r²SCAN single point with band energies, 5 runs (cell with vacuum): from 2.2 min (44 atoms, 60 k-points, bands at 22 k-points) to 5.7 min (88 atoms, 40 k-points, bands at 17 k-points) on 16 vCPUs, summing to 18 min.", "Together these used 19 vCPU-hours and 16 s of an H100.", "These runs were for 5 cuts of its faces together."]}}